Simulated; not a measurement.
{"formula": "Pb", "space_group": "Fm-3m", "property": "the elastic constants, and the bulk, shear and Young's moduli", "method": {"name": "small strains, starting from the crystal as relaxed in r²SCAN+D4", "program": "our DFT code", "run_in": "r²SCAN+D4", "as_run": ["Our DFT code strained the relaxed crystal, in r²SCAN+D4."], "in_general": "The cell is strained slightly along each independent direction, its atoms are relaxed, and the elastic constants are read from the stresses, in the ground state's own method and magnetic order. The moduli are Hill's means for a dense polycrystal at 0 K. They say how a perfect crystal gives at first, and nothing of when it yields or breaks. Our DFT code, VASP or ABINIT gives the forces and stresses, and our own scripts fit the constants to them. Outside our DFT code they also relax the atoms, and they correct VASP's stress for its cutoff."}, "notes": ["Our DFT code strained the relaxed crystal, in r²SCAN+D4."], "caution": "Some of these results are doubtful; see the notes after them.", "values": {"bulk_modulus_in_GPa": 46, "shear_modulus_in_GPa": 11, "Young's_modulus_in_GPa": 31}, "structure": {"cell": {"a": 4.973}, "sites": [["Pb", "4a", 0, 0, 0]], "relaxed_in": "r²SCAN+D4", "starting_structure": "a measured one from the Crystallography Open Database"}, "notes_on_the_results": {"notes": ["Elastic constants in GPa (atoms relaxed under strains of about 2%): C₁₁ = 53.6, C₁₂ = 42.6, C₄₄ = 18.3.", "A polycrystal, by Hill's mean: bulk modulus 46.3 GPa, shear modulus 11.4 GPa, Young's modulus 31.5 GPa, Poisson's ratio 0.39. The crystal is so anisotropic that the mean is only a rough guide, since Reuss's and Voigt's bounds put the shear modulus between 9.5 and 13.2 GPa.", "A scan of these strained cells with the program dftd4 found no sharp step in D4."]}, "run_times": {"this_calculation": ["Our DFT code, r²SCAN+D4 relaxation in a fixed cell for the elastic constants, 2 runs (1 atom, 23×23×23 k-mesh, 1 step): 6 s each on 16 vCPUs (AMD EPYC).", "Our DFT code, r²SCAN+D4 relaxation in a fixed cell for the elastic constants (1 atom, 23×23×23 k-mesh, 1 step): 4 s on 4 vCPUs (Intel Xeon).", "dftd4, D4 dispersion coefficients under strain (1 atom): 1 s on 4 vCPUs (Intel Xeon).", "Together these used 3.5 vCPU-minutes."]}}